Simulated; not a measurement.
{"formula": "TiNiB3", "space_group": "Cmcm", "property": "electric field gradients and quadrupole couplings", "method": {"name": "r²SCAN", "program": "our DFT code", "known_error": "In our tests on 74 crystals, none a known magnet or with a U, 83 quadrupole couplings lay typically 10% from the measured ones, but small ones can be far off, and in four salts with nearly degenerate d orbitals Fe's Mössbauer splittings were mostly 1.6 to 3 times too large."}, "notes": ["The gradients are for atoms at rest. Vzz is the tensor's principal value of largest size. A coupling is the size of eQVzz/h, for the isotope's tabulated quadrupole moment Q (Stone, IAEA, INDC(NDS)-0833, 2021). A site's number counts its element's sites in the structure's order.", "The gradient at Ni is less sure than the known error says. In our repeats of gradients over 0.3 × 10²¹ V/m² that passed our other checks, our DFT code's and VASP's sizes differed by over a quarter at 17 of 48 sites of Ni and 12 of 44 of Ir, against 4% of all others.", "The gradients are those of the magnetic state, whose order, uneven filling of the orbitals or slight distortion can give a site a gradient or an asymmetry that the structure's symmetry forbids. Where it makes a site's atoms differ, the largest is given. An NQR line leaves out the hyperfine field of that order, which would split it."], "caution": "Some of these results are doubtful; see the notes after them.", "structure": {"cell": {"a": 3.148, "b": 17.602, "c": 3}, "sites": [["Ti", "4c", 0, 0.0757, 0.25], ["Ni", "4c", 0, 0.7934, 0.25], ["B", "4c", 0, 0.3751, 0.25], ["B", "4c", 0, 0.475, 0.25], ["B", "4c", 0, 0.6767, 0.25]], "relaxed_in": "r²SCAN", "starting_structure": "a calculated one from the Alexandria database"}, "values": {"sites": {"Ti": {"Vzz_1e21_V_per_m2": -1.77, "asymmetry": 0.37, "isotope": "49Ti", "quadrupole_coupling_size_MHz": 10.6, "highest_NQR_line_MHz": 2.23}, "Ni": {"Vzz_1e21_V_per_m2": 2.57, "asymmetry": 0.44, "isotope": "61Ni", "quadrupole_coupling_size_MHz": 10.1, "highest_NQR_line_MHz": 5.2}, "B1": {"Vzz_1e21_V_per_m2": -0.5, "asymmetry": 0.09, "Vzz_axis": "along c", "isotope": "11B", "quadrupole_coupling_size_MHz": 0.493, "highest_NQR_line_MHz": 0.247}, "B2": {"Vzz_1e21_V_per_m2": 0.24, "asymmetry": 0.51, "Vzz_axis": "along a", "isotope": "11B", "quadrupole_coupling_size_MHz": 0.235, "highest_NQR_line_MHz": 0.123}, "B3": {"Vzz_1e21_V_per_m2": 0.64, "asymmetry": 0.13, "Vzz_axis": "along a", "isotope": "11B", "quadrupole_coupling_size_MHz": 0.629, "highest_NQR_line_MHz": 0.315}}}, "ground_state": {"method": "r²SCAN", "program": "our DFT code", "energy_above_hull_meV_per_atom": 46, "magnetic_order": "ferromagnetic", "kind_of_order_is_decided_in_this_method": false}, "notes_on_the_results": {"notes": ["By Löwdin's projections, B1's p orbital along the axis of Vzz holds 0.91 electrons, and the two across it 0.91 each on average; B2's p orbital along the axis of Vzz holds 0.93 electrons, and the two across it 0.87 each on average; B3's p orbital along the axis of Vzz holds 0.90 electrons, and the two across it 0.92 each on average. These counts move charge from anions to cations, so they compare only between sites with like neighbours, and to about 0.03 electron. In our tests an imbalance of under 0.2 electron followed the gradient poorly.", "At Ti and Ni, a coarser mesh of k-points may change the gradient by up to a quarter, or by 0.04 × 10²¹ V/m² where it is small.", "The remaining notes are on the crystal's structure and ground state.", "The magnetic order is undecided, since the lowest states are too close to rank with confidence. DFT often gives a metal weak moments that the real one lacks, so this one's may not be real."]}, "run_times": {"this_property": ["Our DFT code, r²SCAN single point with electric field gradients, 2 runs (10 atoms, spin-polarised): 57 s (2,240 k-points) and 98 s (5,040 k-points) on 16 vCPUs (AMD EPYC).", "Our DFT code, r²SCAN single point (10 atoms, 1,056 k-points, spin-polarised): 33 s on 16 vCPUs (AMD EPYC).", "Together these used 50 vCPU-minutes."]}}